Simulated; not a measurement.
{"formula": "BaSr15", "space_group": "P4/mmm", "property": "surface energy and work function", "of": {"face": "(1 0 0)", "terminations": ["8 Sr, with BaSr7 at 3.06 Å beneath it as cut", "BaSr7, with 8 Sr at 3.06 Å beneath it as cut"]}, "method": {"name": "r²SCAN on a slab", "program": "dft", "known_error": "In our r²SCAN tests on four faces of Fe and Ni, work functions were 0.25 to 1.0 eV too low, and Fe's mean surface energy matched measurement; other magnets' are untested."}, "notes": ["The slab was started in the crystal's magnetic order, and no other was tried at the face.", "The surface stress is rough: in our test on one face of a metal, it went from 0.8 to 1.9 N/m with the mesh and the thickness.", "The cut breaks 18.5 Sr–Sr (4.32 to 4.41 Å) and 2.6 Ba–Sr (4.33 to 4.41 Å) bonds per nm², for the two new faces together.", "The slab's two sides differ, so its energy and stress are their means, and any pair of numbers is in the order of the terminations.", "The slab is bare and stoichiometric. A learned potential (PET-OMat) chose its cut and starting positions, from which r²SCAN relaxed it, with its middle held. A reconstruction may have been missed, and no other thickness was tried."], "caution": "Some of these results are doubtful; see the notes after them.", "structure": {"cell": {"a": 6.125, "c": 24.692}, "sites": [["Ba", "1a", 0, 0, 0], ["Sr", "1b", 0, 0, 0.5], ["Sr", "1c", 0.5, 0.5, 0], ["Sr", "1d", 0.5, 0.5, 0.5], ["Sr", "2g", 0, 0, 0.2527], ["Sr", "2h", 0.5, 0.5, 0.2529], ["Sr", "4i", 0, 0.5, 0.1287], ["Sr", "4i", 0, 0.5, 0.3765]], "relaxed_in": "r²SCAN", "starting_structure": "a guess, made by putting other elements into another crystal's structure, and relaxing or resizing it with learned potentials", "slab": {"atoms": 32, "thickness_A": 12.2, "surface_cell": {"a": 6.12, "b": 24.69, "gamma": 90.0}}}, "values": {"mean_surface_energy_J_per_m2": 0.36, "work_function_eV": [2.56, 2.54], "mean_tensile_surface_stress_averaged_over_directions_N_per_m": 0.2, "outer_atoms_move_out_from_slab_middle_A": [{"Sr": -0.09}, {"Ba": 0.05, "Sr": -0.11}]}, "ground_state": {"method": "r²SCAN", "program": "dft", "energy_above_hull_meV_per_atom": 9, "magnetic_order": "ferromagnetic"}, "notes_on_the_results": {"notes": ["The atoms of so soft a crystal can stay where the learned potential left them, with forces under the limit, so the outer atoms' moves are unsure.", "The remaining notes are on the crystal's structure and ground state.", "DFT often gives a metal weak moments that the real one lacks, so this one's may not be real."]}, "run_times": {"this_property": ["The learned potential PET-OMat, first guess at the structure, which DFT may not use (16 atoms): 10 s on 4 vCPUs (AMD EPYC).", "The learned potential PET-OMat, screening and relaxations of candidate slabs, 3 runs (at most 96 atoms): from 26 s (1 face) to 2.4 min (15 faces) on 16 vCPUs, summing to 3.5 min.", "r²SCAN relaxation in a fixed cell, 4 runs (spin-polarised, cell with vacuum): from 68 s (16 atoms, 36 k-points, 3 steps) to 13 min (48 atoms, 10 k-points, 4 steps) on 16 vCPUs (AMD EPYC), summing to 19 min.", "r²SCAN single point, 7 runs (spin-polarised): from 77 s (16 atoms, 81 k-points, cell with vacuum) to 30 min (16 atoms, 266 k-points) on 16 vCPUs (AMD EPYC), summing to 50 min.", "Together these used 19 vCPU-hours.", "These runs were for 4 cuts of its faces together."]}}